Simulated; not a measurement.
{"formula": "NaSr3Be3(BO3)3F4", "space_group": "R3m", "property": "band gap under pressure", "method": {"name": "r²SCAN, from cells of slightly less and more volume with the shape and atoms relaxed, at 0 K", "program": "dft", "known_error": "In our tests of r²SCAN on nine mostly stiff crystals without moments, the gap's dE/d ln V was on average 1.0 eV from the measured one and its dE/dP 7 meV per GPa, though a soft crystal's error per GPa can be many times that."}, "notes": ["The remaining notes are on the crystal's structure and ground state.", "The gap in r²SCAN is typically 20 to 30% too narrow, by our tests."], "structure": {"cell": {"a": 10.506, "c": 8.373}, "sites": [["Na", "3a", 0, 0, 0.0003], ["Sr", "9b", 0.1308, 0.8692, 0.6671], ["Be", "9b", 0.242, 0.758, 0.9687], ["B", "9b", 0.1556, 0.8444, 0.1921], ["O", "9b", 0.2297, 0.7703, 0.1554], ["O", "18c", 0.0059, 0.2413, 0.2095], ["F", "3a", 0, 0, 0.2788], ["F", "9b", 0.2397, 0.7603, 0.4977]], "relaxed_in": "r²SCAN", "starting_structure": "a measured one from the Crystallography Open Database"}, "values": {"gap_slope_with_pressure_meV_per_GPa": 73.2, "gap_slope_with_log_volume_eV": -6.04, "least_direct_gap_slope_with_log_volume_eV": -6.46, "hydrostatic_bulk_modulus_GPa": 82.5}, "ground_state": {"method": "r²SCAN", "program": "dft", "energy_above_hull_meV_per_atom": 44, "band_gap_eV": 5.61, "magnetic_order": "none"}, "notes_on_the_results": {"notes": ["With 2% less and more volume (steps of 0.02 in ln V), and the shape and atoms relaxed, the pressure changes by +1.73 and −1.57 GPa, which is a bulk modulus of 82.5 GPa. Each 1% of volume changes a by 0.31% and c by 0.37%.", "The r²SCAN gap changes by +119 meV when squeezed and by −123 meV when stretched, so dE/d ln V is −6.04 eV and dE/dP is 73.2 meV per GPa.", "The least direct gap changes by +128 meV when squeezed and by −131 meV when stretched, so its dE/d ln V is −6.46 eV and its dE/dP is 78.3 meV per GPa."]}, "run_times": {"this_property": ["r²SCAN relaxation in a fixed cell, 5 runs (23 atoms, 175 k-points): from 14 s (2 steps) to 30 s (6 steps) on 16 vCPUs (AMD EPYC), summing to 1.7 min.", "r²SCAN single point with band energies, 2 runs (23 atoms, 54 k-points, bands at 32 k-points): 9 to 10 s each on 16 vCPUs (AMD EPYC).", "r²SCAN single point with band energies (23 atoms, 54 k-points, bands at 24 k-points): 27 s on 4 vCPUs (AMD EPYC).", "Together these used 35 vCPU-minutes."]}}